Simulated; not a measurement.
{"formula": "Ba2Pd3As", "space_group": "Pmm2", "property": "plasma frequency and Fermi velocity", "method": {"name": "r²SCAN", "program": "The DFT code and BoltzTraP2 26.3.1", "known_error": "In our tests on 28 metals, its plasma frequencies missed the measured ones by 13% in the median and were mostly too high, most of all in the magnets Fe and FeSn, at 1.7 and 2.6 times the measured."}, "notes": ["BoltzTraP2 interpolated the bands from 234 irreducible k-points. The sums over the Fermi surface are at 300 K, without spin–orbit coupling. The plasma frequency is Drude's, unscreened. All electrons are taken to have one mean free path λ, which isn't calculated. Correlations that make electrons heavier are left out."], "values": {"plasma_frequency_eV": 2.96, "rms_fermi_velocity_1e5_m_per_s": 4.41, "resistivity_times_mean_free_path_1e-16_ohm_m2": 27.8, "lowest_plasma_frequency_eV": 1.23, "highest_plasma_frequency_eV": 3.59, "resistivity_times_mean_free_path_along_best_axis_1e-16_ohm_m2": 19.4, "resistivity_times_mean_free_path_along_worst_axis_1e-16_ohm_m2": 82.1}, "structure": {"cell": {"a": 4.347, "b": 4.62, "c": 7.828}, "sites": [["Ba", "1a", 0, 0, 0], ["Ba", "1c", 0.5, 0, 0.4907], ["Pd", "1b", 0, 0.5, 0.3347], ["Pd", "1b", 0, 0.5, 0.672], ["Pd", "1d", 0.5, 0.5, 0.134], ["As", "1d", 0.5, 0.5, 0.8188]], "relaxed_in": "r²SCAN", "starting_structure": "a calculated one from the Alexandria database"}, "ground_state": {"method": "r²SCAN", "program": "dft", "energy_above_hull_meV_per_atom": 96, "magnetic_order": "none"}, "notes_on_the_results": {"notes": ["The plasma frequency is 3.59 eV along a, 3.44 along c and 1.23 along b, with a root mean square of 2.96. On their own k-mesh, these sums have 0.45 states per eV and atom at the Fermi level.", "The resistivity times λ is 19.4 × 10⁻¹⁶ Ω m² along a, 22.8 along c and 82.1 along b, with a harmonic mean of 27.8."]}, "run_times": {"this_property": ["r²SCAN single point with band energies (6 atoms, 280 k-points, bands at 90 k-points): 29 s on 4 vCPUs (Intel Xeon).", "r²SCAN single point with band energies, 2 runs (6 atoms, 280 k-points): 10 s (bands at 234 k-points) and 15 s (bands at 320 k-points) on 16 vCPUs (AMD EPYC).", "BoltzTraP2, band interpolation and Boltzmann transport, 2 runs (6 atoms, 4 bands): 3 s (90 irreducible k-points) and 3 s (234 irreducible k-points) on 4 vCPUs (AMD EPYC).", "Together these used 9.0 vCPU-minutes."]}}